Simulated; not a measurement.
{"formula": "Sr8CaP6", "space_group": "R-3", "property": "orbital make-up of the electronic states", "method": {"name": "r²SCAN+rVV10, with Löwdin's projections of the states", "program": "our DFT code", "known_error": "In our tests on 61 crystals, our DFT code and VASP agreed within 0.05 eV on a centre and 1 point on a share nine times in ten, but another choice of orbitals often changes a share by 10 to 60% of itself, and typically moves a centre by 0.1 eV, or by 0.3 for an early metal's d and 0.7 for a metal's p."}, "notes": ["Our DFT code projects the states on free atoms' orbitals, made orthogonal by Löwdin's method, and our own script averages over energy, so counts and shares are approximate.", "A shell's centre is the mean energy of the middle 80% of its filled states, over all its element's atoms, and its marks are the means around their 10% and 90% points. Its count includes its share of the bonds, so a formally empty shell has one too.", "Energies are from the valence-band top, and states are counted down to −17 eV. A shell may have gaps between its marks, so its centre is a mean and needn't be a level. Weight in a distant band can pull a mark far out, and the centre too.", "The shares of the highest filled and the lowest empty state are means over any states that are degenerate with them. Those within 0.3 eV can differ, since a flatter band nearby can outweigh that state.", "The rest of the states lies in shells that aren't named, such as most elements' outer s, or in no orbital, as between the atoms. Most metals' empty p shells aren't projected on, so their neighbours' counts and shares take in part of that weight.", "The empty d shells of Sr and Ca are projected on for the shares, and not for the counts.", "The d shells of Sr and Ca are wide enough to take in part of the neighbours' states, so their weight in the filled states can be too high."], "caution": "The crystal's structure or ground state is in some doubt; see the notes after the results.", "values": {"filled_shells": {"P 3p": {"electrons_per_atom": 4.9, "centre_eV": -1.42, "lower_mark_eV": -2.4, "upper_mark_eV": -0.7}}, "shares_within_0.3_eV_of_the_valence_band_top_percent": {"P 3p": 80, "Sr 4d": 14, "Ca 3d": 1, "the rest": 6}, "shares_within_0.3_eV_of_the_conduction_band_bottom_percent": {"Sr 4d": 84, "P 3p": 6, "Ca 3d": 6, "the rest": 3}, "shares_of_the_highest_filled_state_percent": {"P 3p": 87, "Sr 4d": 7, "the rest": 6}, "shares_of_the_lowest_empty_state_percent": {"Sr 4d": 88, "Ca 3d": 6, "P 3p": 3, "the rest": 3}}, "structure": {"cell": {"a": 8.812, "c": 19.887}, "sites": [["Sr", "6c", 0, 0, 0.3335], ["Sr", "18f", 0.0004, 0.3334, 0.8959], ["Ca", "3a", 0, 0, 0], ["P", "18f", 0.0004, 0.3302, 0.0717]], "relaxed_in": "r²SCAN+rVV10", "starting_structure": "a calculated one from the Alexandria database"}, "ground_state": {"method": "r²SCAN+rVV10", "program": "our DFT code", "energy_above_hull_meV_per_atom": 37, "magnetic_order": "none"}, "notes_on_the_results": {"notes": ["The remaining notes are on the crystal's structure and ground state.", "At its size, the gap in r²SCAN+rVV10 is typically 20 to 40% too narrow, by our tests, and can be under half the real one."]}, "run_times": {"this_property": ["Our DFT code, r²SCAN+rVV10 single point with density of states, 2 runs (15 atoms, 4×4×4 k-mesh, 8×8×8 k-mesh for the density of states): 27 to 41 s each on 16 vCPUs (AMD EPYC).", "Of these, the runs added for the analysis of the shells (methods run: r²SCAN+rVV10) used 7.2 vCPU-minutes.", "Of these, the runs added for the analysis of the band edges (methods run: r²SCAN+rVV10) used 11 vCPU-minutes.", "A calculation may also rest on runs that weren't added for it."]}}